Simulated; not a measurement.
{"formula": "KCa2Br5", "space_group": "Immm", "property": "band gap", "method": {"name": "HSE06, without phonons or spin–orbit coupling, but for the values that name the coupling", "program": "dft"}, "notes": ["Coordinates of k are in the reciprocal axes of the conventional cell."], "structure": {"cell": {"a": 4.36, "b": 7.382, "c": 15.24}, "sites": [["K", "2a", 0, 0, 0], ["Ca", "4j", 0.5, 0, 0.3145], ["Br", "2d", 0.5, 0, 0.5], ["Br", "8l", 0, 0.2641, 0.347]], "relaxed_in": "r²SCAN+rVV10", "starting_structure": "a calculated one from the Alexandria database"}, "values": {"band_gap_eV": 4.93, "gap_type": "direct", "valence_top_at": "Γ", "conduction_bottom_at": "Γ", "least_direct_gap_eV": 4.93, "band_gap_with_spin_orbit_eV": 4.84}, "ground_state": {"method": "r²SCAN+rVV10", "program": "dft", "energy_above_hull_meV_per_atom": 50, "band_gap_eV": 4.33, "magnetic_order": "none"}, "notes_on_the_results": {"notes": ["The valence bands are as high at a point near k = (0, 0.25, 0), to within 0.01 eV.", "The gap with spin–orbit coupling is HSE06's, less the 0.09 eV that the coupling takes from the gap in r²SCAN on this structure."], "on_the_method": {"known_error": "In our tests on ten ionic halides to which it gave 4 to 6 eV, HSE06 was 1.1 to 2.6 eV narrower than the measured band gap."}}, "run_times": {"this_property": ["HSE06 single point with band energies (8 atoms, 36 k-points, bands at 5 k-points): 10 s on 16 vCPUs (Intel Xeon).", "r²SCAN single point, 2 runs (8 atoms): 8 s (48 k-points) and 11 s (160 k-points) on 4 vCPUs (Intel Xeon).", "r²SCAN single point with band energies, 2 runs (8 atoms, 48 k-points): 12 s (bands at 17 k-points) and 20 s (bands at 63 k-points) on 4 vCPUs (Intel Xeon).", "r²SCAN+SOC single point with band energies (8 atoms, 48 k-points, with a search for the band edges over many further k-points): 18 s on 16 vCPUs (Intel Xeon).", "Together these used 11 vCPU-minutes.", "Of these, the runs added for a study of the band edges with spin–orbit coupling (methods run: r²SCAN, r²SCAN+SOC) used 8.2 vCPU-minutes.", "A calculation may also rest on runs that weren't added for it."]}}